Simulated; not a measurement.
{"formula": "LiPb2B5O10", "space_group": "P2_1/m", "property": "electric field gradients and quadrupole couplings", "method": {"name": "r²SCAN", "program": "dft", "known_error": "In our tests on 74 crystals, 83 quadrupole couplings of various elements lay typically 10% from the measured ones, and within 25% four times in five, though small ones can be far off."}, "notes": ["The gradients are for atoms at rest. Vzz is the tensor's principal value of largest size. A coupling is the size of eQVzz/h, for the isotope's tabulated quadrupole moment Q (Stone, IAEA, INDC(NDS)-0833, 2021). A site's number counts its element's sites in the structure's order.", "Spin–orbit coupling is left out, which can move the gradients at and beside Pb. In our tests it moved some heavy elements' by next to nothing, and Bi's in Bi₂Se₃ by over half.", "We haven't compared a gradient at Pb with measurement, so the known error doesn't cover it.", "The remaining notes are on the crystal's structure and ground state.", "The gap in r²SCAN is typically 20 to 30% too narrow, by our tests.", "With spin–orbit coupling a gap in r²SCAN is usually too narrow, so it needn't be nearer the real one than the gap without."], "caution": "Some of these results are doubtful; see the notes after them.", "structure": {"cell": {"a": 4.415, "b": 14.066, "c": 6.897, "beta": 107.79}, "sites": [["Li", "2e", 0.0681, 0.25, 0.0225], ["Pb", "4f", 0.392, 0.5814, 0.6898], ["B", "2e", 0.3385, 0.25, 0.4897], ["B", "4f", 0.031, 0.5763, 0.1842], ["B", "4f", 0.4672, 0.1615, 0.8173], ["O", "2e", 0.3063, 0.25, 0.2906], ["O", "2e", 0.4005, 0.25, 0.9002], ["O", "4f", 0.1752, 0.5085, 0.3213], ["O", "4f", 0.1869, 0.6415, 0.1025], ["O", "4f", 0.3015, 0.0805, 0.8805], ["O", "4f", 0.3666, 0.1644, 0.593]], "relaxed_in": "r²SCAN", "starting_structure": "a calculated one from the Materials Cloud three-dimensional crystals database, as copied in the data set Massive Atomic Diversity"}, "values": {"sites": {"Li": {"Vzz_1e21_V_per_m2": -0.121, "asymmetry": 0.36, "isotope": "7Li", "quadrupole_coupling_size_MHz": 0.117, "highest_NQR_line_MHz": 0.06}, "Pb": {"Vzz_1e21_V_per_m2": -24.1, "asymmetry": 0.64}, "B1": {"Vzz_1e21_V_per_m2": 2.55, "asymmetry": 0.43, "Vzz_axis": "at 88° to its shortest bond (to O)", "isotope": "11B", "quadrupole_coupling_size_MHz": 2.5, "highest_NQR_line_MHz": 1.29}, "B2": {"Vzz_1e21_V_per_m2": 2.76, "asymmetry": 0.16, "Vzz_axis": "at 88° to its shortest bond (to O)", "isotope": "11B", "quadrupole_coupling_size_MHz": 2.71, "highest_NQR_line_MHz": 1.36}, "B3": {"Vzz_1e21_V_per_m2": -0.42, "asymmetry": 0.65, "Vzz_axis": "towards a neighbouring O", "isotope": "11B", "quadrupole_coupling_size_MHz": 0.417, "highest_NQR_line_MHz": 0.223}, "O1": {"Vzz_1e21_V_per_m2": -3.75, "asymmetry": 0.49, "isotope": "17O", "quadrupole_coupling_size_MHz": 2.32, "highest_NQR_line_MHz": 0.667}, "O2": {"Vzz_1e21_V_per_m2": 9.66, "asymmetry": 0.68, "isotope": "17O", "quadrupole_coupling_size_MHz": 5.98, "highest_NQR_line_MHz": 1.67}, "O3": {"Vzz_1e21_V_per_m2": -6.48, "asymmetry": 0.39, "isotope": "17O", "quadrupole_coupling_size_MHz": 4.01, "highest_NQR_line_MHz": 1.17}, "O4": {"Vzz_1e21_V_per_m2": 8.03, "asymmetry": 0.29, "isotope": "17O", "quadrupole_coupling_size_MHz": 4.97, "highest_NQR_line_MHz": 1.47}, "O5": {"Vzz_1e21_V_per_m2": 8.12, "asymmetry": 0.82, "isotope": "17O", "quadrupole_coupling_size_MHz": 5.03, "highest_NQR_line_MHz": 1.37}, "O6": {"Vzz_1e21_V_per_m2": 7.59, "asymmetry": 0.05, "isotope": "17O", "quadrupole_coupling_size_MHz": 4.7, "highest_NQR_line_MHz": 1.41}}}, "ground_state": {"method": "r²SCAN", "program": "dft", "energy_above_hull_meV_per_atom": 0, "magnetic_order": "none"}, "notes_on_the_results": {"notes": ["By Löwdin's projections, B1's p orbital along the axis of Vzz holds 0.56 electrons, and the two across it 0.63 each on average; B2's p orbital along the axis of Vzz holds 0.50 electrons, and the two across it 0.64 each on average; B3's p orbital along the axis of Vzz holds 0.59 electrons, and the two across it 0.58 each on average. These counts move charge from anions to cations, so they compare only between sites with like neighbours, and to about 0.03 electron. In our tests an imbalance of under 0.2 electron followed the gradient poorly.", "Where the asymmetry is near 1, Vzz's sign and axis say little."]}, "run_times": {"this_property": ["r²SCAN single point with electric field gradients (36 atoms, 96 k-points): 19 s on 16 vCPUs (AMD EPYC).", "r²SCAN single point (36 atoms, 96 k-points): 29 s on 16 vCPUs (AMD EPYC).", "Together these used 13 vCPU-minutes."]}}